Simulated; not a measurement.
{"series": "the reactions of one N vacancy (at N262, a vacancy of N) in a stack of Si₃N₄ on the polar faces of Al₀.₂₅Ga₀.₇₅N, by the reagent", "what_changes": "the reagent", "about": "These values are gathered from the members' own records, and the series may have further members that aren't given here. A pair of members is compared in the methods that have both. The methods disagree on it if two put it in opposite orders, each by more than any stated margin, and it's otherwise too close to tell if one is within that margin. Signs are counted likewise. A percentage is null where the mean size is within the margin. Agreement between methods doesn't show that they're right.", "quantities": [{"quantity": "the barrier from the start, in eV", "methods_and_checks": ["Plane-wave PAW DFT, with waves that fade out about a cutoff of 510 eV and end at 561, the one k-point (¼, ¼, ¼) and 0.01 eV of Gaussian smearing. A learned potential proposed each route, and r²SCAN and HSE06 each relaxed its ends and its elastic band, unless a member's note says otherwise. The other hybrids are single points on HSE06's path, and the other functionals on r²SCAN's. Each member has its own lowest route, so the partner atoms can differ, as well as what the series changes. A route has a start and an end. Each is this route's own local minimum, with the reactants or the products side by side, and their lowest form can lie well under it. Against 10 measured activation energies of H₂'s reaction with dangling bonds and of the H's loss, with zero-point terms, HSE06 was 0.35 eV off on average (16% of their size). That missed our marks, but beat predicting no change between like cases. The others' mean misses were: HISS 0.36 eV (17%), r²SCAN 0.39 eV (18%). At the Si and Ge of a channel, its barriers counted from H₂ in the gas were on average 0.33 eV too low (21%), and its energies to free an H atom 0.48 eV too high (18%). Some of the measured barriers count from H₂ dissolved in the oxide, which could move that first error by 0.1 eV (6%) either way. Those are all in Si, SiGe, SiC or SiO₂, and no other material's, passivant's or step's energy was checked."], "members": [{"member": "H that leaves", "note": "The step is H in the N vacancy → the vacancy + H on a nearby anion, in a cell of charge +2.", "HSE06": 1.5, "HISS": 1.76, "r²SCAN": 1.47}, {"member": "H₂", "note": "The step is the N vacancy + H₂ → 2 H on its cations, in a cell of charge +1.", "HSE06": 0.78, "HISS": 0.8, "r²SCAN": 0.76}], "agreement": {"margin": 0.05, "all methods": {"on_each_member's_sign": {"agree": 2, "disagree": 0}, "on_each_pair's_order": {"agree": 1, "disagree": 0}}, "HISS against HSE06": {"on_each_member's_sign": {"agree": 2, "disagree": 0}, "on_each_pair's_order": {"agree": 1, "disagree": 0}, "mean_difference": 0.14, "mean_absolute_difference_as_percent_of_the_mean_size": 12.3, "mean_absolute_difference_in_changes_between_members_as_percent_of_their_mean_size": 33.3}, "r²SCAN against HSE06": {"on_each_member's_sign": {"agree": 2, "disagree": 0}, "on_each_pair's_order": {"agree": 1, "disagree": 0}, "mean_difference": -0.025, "mean_absolute_difference_as_percent_of_the_mean_size": 2.2, "mean_absolute_difference_in_changes_between_members_as_percent_of_their_mean_size": 1.4}}}, {"quantity": "the reverse barrier, in eV", "methods_and_checks": ["Plane-wave PAW DFT, with waves that fade out about a cutoff of 510 eV and end at 561, the one k-point (¼, ¼, ¼) and 0.01 eV of Gaussian smearing. A learned potential proposed each route, and r²SCAN and HSE06 each relaxed its ends and its elastic band, unless a member's note says otherwise. The other hybrids are single points on HSE06's path, and the other functionals on r²SCAN's. Each member has its own lowest route, so the partner atoms can differ, as well as what the series changes. A route has a start and an end. Each is this route's own local minimum, with the reactants or the products side by side, and their lowest form can lie well under it. Against 10 measured activation energies of H₂'s reaction with dangling bonds and of the H's loss, with zero-point terms, HSE06 was 0.35 eV off on average (16% of their size). That missed our marks, but beat predicting no change between like cases. The others' mean misses were: HISS 0.36 eV (17%), r²SCAN 0.39 eV (18%). At the Si and Ge of a channel, its barriers counted from H₂ in the gas were on average 0.33 eV too low (21%), and its energies to free an H atom 0.48 eV too high (18%). Some of the measured barriers count from H₂ dissolved in the oxide, which could move that first error by 0.1 eV (6%) either way. Those are all in Si, SiGe, SiC or SiO₂, and no other material's, passivant's or step's energy was checked."], "members": [{"member": "H that leaves", "note": "The step is H in the N vacancy → the vacancy + H on a nearby anion, in a cell of charge +2.", "HSE06": 1.92, "HISS": 2.1, "r²SCAN": 1.79}, {"member": "H₂", "note": "The step is the N vacancy + H₂ → 2 H on its cations, in a cell of charge +1.", "HSE06": 1.7, "HISS": 1.87, "r²SCAN": 1.67}], "agreement": {"margin": 0.05, "all methods": {"on_each_member's_sign": {"agree": 2, "disagree": 0}, "on_each_pair's_order": {"agree": 1, "disagree": 0}}, "HISS against HSE06": {"on_each_member's_sign": {"agree": 2, "disagree": 0}, "on_each_pair's_order": {"agree": 1, "disagree": 0}, "mean_difference": 0.175, "mean_absolute_difference_as_percent_of_the_mean_size": 9.7, "mean_absolute_difference_in_changes_between_members_as_percent_of_their_mean_size": 4.5}, "r²SCAN against HSE06": {"on_each_member's_sign": {"agree": 2, "disagree": 0}, "on_each_pair's_order": {"agree": 1, "disagree": 0}, "mean_difference": -0.08, "mean_absolute_difference_as_percent_of_the_mean_size": 4.4, "mean_absolute_difference_in_changes_between_members_as_percent_of_their_mean_size": 45.5}}}, {"quantity": "the reaction energy, in eV", "methods_and_checks": ["Plane-wave PAW DFT, with waves that fade out about a cutoff of 510 eV and end at 561, the one k-point (¼, ¼, ¼) and 0.01 eV of Gaussian smearing. A learned potential proposed each route, and r²SCAN and HSE06 each relaxed its ends and its elastic band, unless a member's note says otherwise. The other hybrids are single points on HSE06's path, and the other functionals on r²SCAN's. Each member has its own lowest route, so the partner atoms can differ, as well as what the series changes. A route has a start and an end. Each is this route's own local minimum, with the reactants or the products side by side, and their lowest form can lie well under it. Against 10 measured activation energies of H₂'s reaction with dangling bonds and of the H's loss, with zero-point terms, HSE06 was 0.35 eV off on average (16% of their size). That missed our marks, but beat predicting no change between like cases. The others' mean misses were: HISS 0.36 eV (17%), r²SCAN 0.39 eV (18%). At the Si and Ge of a channel, its barriers counted from H₂ in the gas were on average 0.33 eV too low (21%), and its energies to free an H atom 0.48 eV too high (18%). Some of the measured barriers count from H₂ dissolved in the oxide, which could move that first error by 0.1 eV (6%) either way. Those are all in Si, SiGe, SiC or SiO₂, and no other material's, passivant's or step's energy was checked."], "members": [{"member": "H that leaves", "note": "The step is H in the N vacancy → the vacancy + H on a nearby anion, in a cell of charge +2.", "HSE06": -0.41, "HISS": -0.34, "r²SCAN": -0.33}, {"member": "H₂", "note": "The step is the N vacancy + H₂ → 2 H on its cations, in a cell of charge +1.", "HSE06": -0.92, "HISS": -1.08, "r²SCAN": -0.91}], "agreement": {"margin": 0.05, "all methods": {"on_each_member's_sign": {"agree": 2, "disagree": 0}, "on_each_pair's_order": {"agree": 1, "disagree": 0}}, "HISS against HSE06": {"on_each_member's_sign": {"agree": 2, "disagree": 0}, "on_each_pair's_order": {"agree": 1, "disagree": 0}, "mean_difference": -0.045, "mean_absolute_difference_as_percent_of_the_mean_size": 17.3, "mean_absolute_difference_in_changes_between_members_as_percent_of_their_mean_size": 45.1}, "r²SCAN against HSE06": {"on_each_member's_sign": {"agree": 2, "disagree": 0}, "on_each_pair's_order": {"agree": 1, "disagree": 0}, "mean_difference": 0.045, "mean_absolute_difference_as_percent_of_the_mean_size": 6.8, "mean_absolute_difference_in_changes_between_members_as_percent_of_their_mean_size": 13.7}}}]}